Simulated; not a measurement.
{"formula": "TbMnO3", "space_group": "Pnma", "property": "the electronic and static permittivities, Born charges and optical vibrations at Γ", "method": {"name": "the dielectric response, starting from the crystal as relaxed in r²SCAN0", "program": "our DFT code", "run_in": "PBEsol+U", "as_run": ["Perturbation theory here doesn't take r²SCAN0 with spin, so the crystal was relaxed again in PBEsol+U, with a U of 3.9 eV on Mn. Its cell is then 0.9% larger, and its gap on the k-mesh is 1.35 eV."], "in_general": "Perturbation theory gives the electronic permittivity and Born charges, without dispersion corrections. Where it can't take the ground state's functional, the crystal is relaxed in another. Harmonic vibrations give the ions' part. Against measurements, r²SCAN's electronic permittivity was typically 5% off (HSE06's 2%), at worst 31% high or 66% low, and the top frequency 3%. Across 120 crystals, r²SCAN's static permittivity was typically 4% off below 20, and 21% above. Our DFT code gives the electrons' response and force constants. A repeat uses VASP. Our own scripts take slopes where VASP gives only forces or Berry phases, impose symmetry and sum rules, find the modes, and apply Gonze and Lee's formulas.", "caveats": ["In our tests on other crystals, without a U, PBEsol's electronic permittivity was typically 10% above measurement, and more at narrow gaps.", "Our PAW files hold the 4f electrons of Tb in the core, as those of a trivalent ion, so its 4f moments and levels are left out unless a method treats that shell by name."]}, "notes": ["Perturbation theory here doesn't take r²SCAN0 with spin, so the crystal was relaxed again in PBEsol+U, with a U of 3.9 eV on Mn. Its cell is then 0.9% larger, and its gap on the k-mesh is 1.35 eV. In our tests on other crystals, without a U, PBEsol's electronic permittivity was typically 10% above measurement, and more at narrow gaps.", "Our DFT code calculated the response to a field and the vibrations at Γ by perturbation theory in PBEsol+U, for the relaxed crystal, in its magnetic order."], "structure": {"cell": {"a": 5.828, "b": 7.334, "c": 5.259}, "sites": [["Tb", "4c", 0.0838, 0.25, 0.4825], ["Mn", "4a", 0, 0, 0], ["O", "4c", 0.4656, 0.25, 0.6088], ["O", "8d", 0.1719, 0.5526, 0.7046]], "relaxed_in": "r²SCAN0", "starting_structure": "a measured one from the Crystallography Open Database"}, "values": {"electronic_permittivity": 6.25, "static_permittivity": 18.1, "refractive_index": 2.5, "birefringence": 0.207, "lowest_optical_vibration_at_Γ_in_cm⁻¹": 85, "highest_vibration_at_Γ_without_the_longitudinal_shift_in_cm⁻¹": 628, "highest_vibration_at_Γ_with_the_longitudinal_shift_in_cm⁻¹": 698}, "notes_on_the_results": {"notes": ["Electronic permittivity ε∞, with the ions held: 6.33 along a, 5.69 along b and 6.73 along c, with a mean of 6.25. Well below the gap and above the vibrations, the mean gives a refractive index of 2.500, and the birefringence is 0.207.", "Born charges in e, as means over directions: Tb +3.86 (principal values +3.61, +3.70 and +4.27), Mn +3.25 (principal values +2.64, +3.42 and +3.70), O1 −2.34 (principal values −3.20, −2.08 and −1.74), O2 −2.39 (principal values −3.00, −2.19 and −1.97).", "Static permittivity, with the ions free and the cell held: 16.1 along a, 17.1 along b and 21.2 along c, with a mean of 18.1. Of the 11.9 that the ions add to the mean, 1.89 comes from the vibration at 179 cm⁻¹ (kinetic energy 36% Tb, 33% Mn and 31% O), 1.68 from that at 256 cm⁻¹ (48% Mn and 47% O) and 1.55 from that at 164 cm⁻¹ (39% Mn, 35% Tb and 26% O). The polar vibrations' mean frequency, weighted by what each adds and taken over inverse squares, is 237 cm⁻¹.", "Optical vibrations at Γ, without the longitudinal shift, run from 85 to 628 cm⁻¹, and number 57. The lowest one's kinetic energy is 84% Tb and 12% Mn, and the highest one's 98% O. With the field that a long polar wave brings, the highest frequency in any direction is 698 cm⁻¹, and that vibration's kinetic energy is 78% O and 20% Mn."]}, "run_times": {"this_calculation": ["Our DFT code, PBEsol+U single point, 4 runs (20 atoms, spin-polarised): from 8 s (24 k-points, light settings) to 17 s (54 k-points) on 4 vCPUs (AMD EPYC), summing to 50 s.", "Our DFT code, PBEsol+U single point (20 atoms, 160 k-points, spin-polarised): 12 s on 16 vCPUs (AMD EPYC).", "Our DFT code, PBEsol+U search for the lowest filling of the orbitals, 2 runs (20 atoms, 18 k-points, spin-polarised, light settings): 5 to 13 s each on 4 vCPUs (AMD EPYC).", "Our DFT code, PBEsol+U relaxation (20 atoms, 54 k-points, spin-polarised, 8 steps): 40 s on 16 vCPUs (AMD EPYC).", "Our DFT code, PBEsol+U single point with band energies, 3 runs (20 atoms, 160 k-points, spin-polarised): from 14 s (bands at 9 k-points) to 19 s (bands at 97 k-points) on 16 vCPUs (AMD EPYC), summing to 48 s.", "Our DFT code, PBEsol+U DFPT Γ-point phonons, permittivity and Born charges with their ground state (20 atoms, 72 k-points, 288-point k-mesh for the field's response in a reduced basis, spin-polarised): 13 min on 16 vCPUs (AMD EPYC).", "Together these used 4.1 vCPU-hours."]}}